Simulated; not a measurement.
{"formula": "LaAu2Al", "space_group": "Pnma", "property": "Mössbauer parameters", "of": {"nucleus": "197Au"}, "method": {"name": "r²SCAN", "program": "dft", "known_error": "Those of linear gold(I) were 11 to 38% too small, and those of square-planar gold(III) up to 1.9 mm/s off, most of all where the measured one is near zero."}, "notes": ["Spin–orbit coupling is left out, which can move the gradients at and beside Au. In our tests it moved some heavy elements' by next to nothing, and Bi's in Bi₂Se₃ by over half.", "The line was fitted to shifts from −1.47 to +2.45 mm/s, so one outside that range may be further off."], "values": {"sites": {"Au": {"isomer_shift_mm_per_s": null, "quadrupole_splitting_mm_per_s": -2.26, "Vzz_1e21_V_per_m2": -19.7, "asymmetry": 0.72, "Vzz_axis": "towards a neighbouring Al"}}}, "structure": {"cell": {"a": 8.303, "b": 7.062, "c": 5.93}, "sites": [["La", "4c", 0.0497, 0.25, 0.154], ["Au", "8d", 0.1754, 0.0495, 0.6086], ["Al", "4c", 0.3827, 0.25, 0.8493]], "relaxed_in": "r²SCAN", "starting_structure": "a calculated one from the Alexandria database"}, "ground_state": {"method": "r²SCAN", "program": "dft", "energy_above_hull_meV_per_atom": 65, "magnetic_order": "none"}, "notes_on_the_results": {"notes": ["The parameters are for atoms at rest. Velocities are for the γ ray of 77.3 keV. The splitting has the sign of eQVzz, for the ground level's tabulated quadrupole moment Q of +547 mb (Stone, IAEA, INDC(NDS)-0833, 2021).", "At Au the isomer shift comes out as +4.58 mm/s.", "By Löwdin's projections in the DFT code, Au's d orbitals hold 9.58 electrons, and dxy + dx²−y² − (dxz + dyz)/2 − dz² is +0.04, with z along the axis of Vzz. These counts move charge from anions to cations, so they compare only between sites with like neighbours, and to about 0.03 electron. A positive imbalance makes Vzz more positive, but uneven p orbitals, which aren't counted, often outweigh it.", "The isomer shift is against a source in Pt, from the density at the nucleus by a straight line that is fitted to the measured shifts of 12 sites. It misses those by nearly a fifth of their range, so the shift isn't given as a value."]}, "run_times": {"this_property": ["r²SCAN single point with electric field gradients (16 atoms, 560 k-points): 2.2 min on 4 vCPUs (Intel Xeon).", "r²SCAN single point with electric field gradients on a coarser k-mesh as a check (16 atoms, 240 k-points): 76 s on 4 vCPUs (Intel Xeon).", "r²SCAN single point (16 atoms, 240 k-points): 17 s on 16 vCPUs (AMD EPYC).", "Together these used 18 vCPU-minutes."]}}